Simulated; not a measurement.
{"formula": "ScPO4", "space_group": "Cmcm", "property": "band gap", "method": {"name": "HSE06, without phonons or spin–orbit coupling, but for the values that name the coupling", "program": "dft", "known_error": "In our tests on crystals other than halides to which it gave 4 to 6 eV, HSE06 missed 14 measured band gaps by 0.4 eV on average, nearly always too narrow, and 28 edges of absorption by as much, either way."}, "notes": ["Coordinates of k are in the reciprocal axes of the conventional cell."], "values": {"band_gap_eV": 5.43, "gap_type": "indirect", "valence_top_at": "zone-boundary point k = (0, 0, 0.5)", "conduction_bottom_at": "zone-boundary point k = (0, 1, 0)", "least_direct_gap_eV": 5.62, "least_direct_gap_at": "zone-boundary point k = (0, 1, 0)", "band_gap_with_spin_orbit_eV": 5.43}, "measured": ["Measured on ScPO4 (I41/amd): band gap 7.2 eV.", "Measured on ScPO4 (I41/amd): optical gap 7.0 eV (single crystal, excitonic)."], "structure": {"cell": {"a": 5.293, "b": 8, "c": 6.678}, "sites": [["Sc", "4a", 0, 0, 0], ["P", "4c", 0, 0.3526, 0.25], ["O", "8f", 0, 0.2487, 0.0604], ["O", "8g", 0.241, 0.4661, 0.25]], "relaxed_in": "r²SCAN", "starting_structure": "a calculated one from the Open Quantum Materials Database"}, "ground_state": {"method": "r²SCAN", "program": "dft", "energy_above_hull_meV_per_atom": 61, "band_gap_eV": 4.0, "magnetic_order": "none"}, "notes_on_the_results": {"notes": ["Spin–orbit coupling doesn't change the gap in r²SCAN on this structure, and so is taken not to change HSE06's.", "The remaining notes are on the crystal's structure and ground state.", "The crystal lies 61 meV per atom above another structure of this formula, a measured one (COD 9001949) in space group I4_1/amd."]}, "run_times": {"this_property": ["HSE06 single point with band energies (12 atoms, 48 k-points, bands at 2 k-points): 16 s on 16 vCPUs (Intel Xeon).", "r²SCAN+SOC single point with band energies (12 atoms, 60 k-points, with a search for the band edges over many further k-points): 19 s on 16 vCPUs (Intel Xeon).", "Together these used 9.3 vCPU-minutes.", "Of these, the runs added for a study of the band edges with spin–orbit coupling (methods run: r²SCAN+SOC) used 5.1 vCPU-minutes.", "A calculation may also rest on runs that weren't added for it."]}}